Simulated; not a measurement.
{"formula": "YCo4Zn8", "space_group": "I4/mmm", "property": "electric field gradients and quadrupole couplings", "method": {"name": "r²SCAN", "program": "dft", "known_error": "In our tests on 74 crystals, none a known magnet or with a U, 83 quadrupole couplings lay typically 10% from the measured ones, but small ones can be far off, and in four salts with nearly degenerate d orbitals Fe's Mössbauer splittings were mostly 1.6 to 3 times too large."}, "notes": ["The gradients are for atoms at rest. Vzz is the tensor's principal value of largest size. A coupling is the size of eQVzz/h, for the isotope's tabulated quadrupole moment Q (Stone, IAEA, INDC(NDS)-0833, 2021). A site's number counts its element's sites in the structure's order.", "The gradients are those of the magnetic state, whose order, uneven filling of the orbitals or slight distortion can give a site a gradient or an asymmetry that the structure's symmetry forbids. Where it makes a site's atoms differ, the largest is given. An NQR line leaves out the hyperfine field of that order, which would split it.", "The remaining notes are on the crystal's structure and ground state.", "r²SCAN puts the magnetic metals Cr, Fe and Co too low in energy beside many of their compounds, so one that has been made can seem unstable, most of all where that element is among its competing phases.", "r²SCAN can give a metal moments that are too large, or that the real one lacks, and can choose the wrong order."], "caution": "Some of these results are doubtful; see the notes after them.", "structure": {"cell": {"a": 8.651, "c": 4.858}, "sites": [["Y", "2a", 0, 0, 0], ["Co", "8f", 0.25, 0.25, 0.25], ["Zn", "8i", 0.3407, 0, 0], ["Zn", "8j", 0.2724, 0.5, 0]], "relaxed_in": "r²SCAN", "starting_structure": "a calculated one from the Alexandria database"}, "values": {"sites": {"Y": {"Vzz_1e21_V_per_m2": 8.4, "asymmetry": 0.0}, "Co": {"Vzz_1e21_V_per_m2": 2.14, "asymmetry": 0.87, "Vzz_axis": "at 23° to its shortest bond (to Co)", "isotope": "59Co", "quadrupole_coupling_size_MHz": 21.8, "highest_NQR_line_MHz": 4.28}, "Zn1": {"Vzz_1e21_V_per_m2": -6.73, "asymmetry": 0.3, "isotope": "67Zn", "quadrupole_coupling_size_MHz": 19.9, "highest_NQR_line_MHz": 5.86}, "Zn2": {"Vzz_1e21_V_per_m2": -7.02, "asymmetry": 0.58, "isotope": "67Zn", "quadrupole_coupling_size_MHz": 20.7, "highest_NQR_line_MHz": 5.87}}}, "ground_state": {"method": "r²SCAN", "program": "dft", "energy_above_hull_meV_per_atom": 27, "magnetic_order": "ferromagnetic"}, "notes_on_the_results": {"notes": ["By Löwdin's projections, Co's d orbitals hold 7.97 electrons, and dxy + dx²−y² − (dxz + dyz)/2 − dz² is +0.24, with z along the axis of Vzz. These counts move charge from anions to cations, so they compare only between sites with like neighbours, and to about 0.03 electron. A positive imbalance makes Vzz more positive, but uneven p orbitals, which aren't counted, often outweigh it.", "At Y, Zn1 and Zn2, a coarser mesh of k-points may change the gradient by up to a quarter, or by 0.04 × 10²¹ V/m² where it is small.", "Where the asymmetry is near 1, Vzz's sign and axis say little."]}, "run_times": {"this_property": ["r²SCAN single point with electric field gradients, 2 runs (13 atoms, spin-polarised): 42 s (500 k-points) and 57 s (1,215 k-points) on 16 vCPUs (AMD EPYC).", "r²SCAN single point (13 atoms, 640 k-points, spin-polarised): 40 s on 16 vCPUs (AMD EPYC).", "Together these used 37 vCPU-minutes."]}}